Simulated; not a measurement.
{"formula": "MnTiVSe2S2", "space_group": "Cm", "property": "surface energy and band edges", "of": {"face": "(0 1 0)", "termination": "MnTiVSe2S2, with MnTiVSe2S2 at 1.79 Å beneath it as cut"}, "method": {"name": "r²SCAN on a slab, with HSE06 for the band edges that are marked so", "program": "dft", "known_error": "Magnets with a gap are untested, and on ten faces of other crystals ionisation energies were on average 0.8 eV too low in r²SCAN and 0.4 eV off in HSE06, and up to 1.7 and 1.1 too low."}, "notes": ["The slab was started in the crystal's magnetic order, and no other was tried at the face.", "The band edges given are the crystal's own.", "The surface stress is rough: in our test on one face of a metal, it went from 0.8 to 1.9 N/m with the mesh and the thickness.", "The moments are sizes, for each element's outermost atoms, however deep those lie. Each is within a sphere whose radius is about 0.4 of its atom's shortest bond, so a change in that bond at the face changes the value by that alone.", "The slab's atoms weren't shaken in DFT, so any distortion that orders the orbitals at the face may have been missed. In our tests with a U on six faces whose ions have a choice of orbitals, shaking lowered two surface energies, by 12 and 23%.", "The slab is bare and stoichiometric. A learned potential (PET-OMat) chose its cut and starting positions, from which r²SCAN relaxed it, with its middle held. A reconstruction may have been missed.", "The remaining notes are on the crystal's structure and ground state.", "r²SCAN can choose the wrong magnetic order, or give one to a crystal that really has none."], "caution": "Some of these results are doubtful; see the notes after them.", "structure": {"cell": {"a": 13.544, "b": 3.576, "c": 6.207, "beta": 116.62}, "sites": [["Mn", "2a", 0, 0, 0], ["Ti", "2a", 0.2604, 0, 0.2179], ["V", "2a", 0.748, 0, 0.7925], ["Se", "2a", 0.3682, 0, 0.7051], ["Se", "2a", 0.6399, 0, 0.3158], ["S", "2a", 0.1303, 0, 0.8142], ["S", "2a", 0.8782, 0, 0.2145]], "relaxed_in": "r²SCAN", "starting_structure": "a calculated one from the Open Quantum Materials Database", "slab": {"atoms": 126, "thickness_A": 16.1, "surface_cell": {"a": 6.21, "b": 24.22, "gamma": 90.7}}}, "values": {"surface_energy_J_per_m2": 0.71, "ionisation_energy_eV": 5.39, "electron_affinity_eV": 4.98, "ionisation_energy_hse06_eV": 5.82, "electron_affinity_hse06_eV": 4.87, "work_function_eV": 5.15, "gap_at_face_eV": 0.0, "tensile_surface_stress_averaged_over_directions_N_per_m": 0.3, "outer_atoms_move_out_from_slab_middle_A": {"Mn": -0.29, "S": {"least": 0.15, "greatest": 0.36}, "Ti": -0.49, "Se": {"least": 0.13, "greatest": 0.33}, "V": -0.55}, "moment_within_spheres_of_topmost_atoms_μB": {"Mn": 4.07, "V": 1.57}, "their_moment_within_spheres_in_the_crystal_μB": {"Mn": 4.15, "V": 1.96}}, "ground_state": {"method": "r²SCAN", "program": "dft", "energy_above_hull_meV_per_atom": 0, "magnetic_order": "antiferromagnetic"}, "notes_on_the_results": {"notes": ["The slab has no gap. That may be because its faces have states of their own, but also because its d or f electrons have filled other orbitals than in the crystal, so all its values are doubtful.", "HSE06 was run on a mesh that is coarse for a slab with no gap, so its band edges are less sure.", "The cut breaks 5.3 Mn–Se (2.60 to 2.72 Å), 2.7 Ti–S (2.40 to 2.41 Å), 2.7 Ti–Se (2.66 to 2.68 Å), 2.7 V–S (2.43 to 2.45 Å) and 2.7 V–Se (2.63 Å) bonds per nm², besides 2.7 Ti–V (3.12 to 3.14 Å) contacts, for the two new faces together.", "The remaining notes are on the crystal's structure and ground state.", "In its magnetic order, a distortion shifts atoms by up to 0.01 Å, which is averaged out in the structure that is given.", "Without a U, the gap in r²SCAN of a compound with moments on an open d shell can be several times too narrow."]}, "run_times": {"this_property": ["The learned potential PET-OMat, first guess at the structure, which DFT may not use (14 atoms): 8 s on 4 vCPUs (AMD EPYC).", "The learned potential PET-OMat, screening and relaxations of candidate slabs, 4 runs (at most 96 atoms): from 55 s (1 face) to 2.6 min (15 faces) on 16 vCPUs (Intel Xeon), summing to 6.0 min.", "r²SCAN single point, 22 runs (spin-polarised): from 28 s (14 atoms, 128 k-points) to 9.5 min (84 atoms, 40 k-points, cell with vacuum) on 16 vCPUs, summing to 73 min.", "r²SCAN single point, 2 runs (spin-polarised, cell with vacuum): 11 min (126 atoms, 27 k-points) and 11 min (112 atoms, 32 k-points) on 32 vCPUs (Intel Xeon).", "r²SCAN relaxation in a fixed cell, 6 runs (spin-polarised, cell with vacuum): from 56 s (28 atoms, 16 k-points, 6 steps) to 8.6 min (84 atoms, 8 k-points, 5 steps) on 16 vCPUs (Intel Xeon), summing to 27 min.", "r²SCAN relaxation in a fixed cell (126 atoms, 12 k-points, spin-polarised, cell with vacuum, 5 steps): 9.4 min on 32 vCPUs (Intel Xeon).", "r²SCAN single point with band energies, 3 runs (spin-polarised): from 13 s (14 atoms, 64 k-points, bands at 1 k-point) to 22 min (84 atoms, 12 k-points, bands at 17 k-points, cell with vacuum) on 16 vCPUs (Intel Xeon), summing to 25 min.", "r²SCAN single point with band energies (14 atoms, 36 k-points, bands at 1 k-point, spin-polarised): 41 s on 4 vCPUs (Intel Xeon).", "HSE06 single point with band energies (14 atoms, 36 k-points, bands at 8 k-points, spin-polarised): 1.9 min on 16 vCPUs (Intel Xeon).", "PBEsol+U single point (14 atoms, 8 k-points, spin-polarised): 10 s on 4 vCPUs (AMD EPYC).", "HSE06 single point (14 atoms, 36 k-points, spin-polarised): 5.9 min on 16 vCPUs (AMD EPYC).", "HSE06 single point, 3 runs (spin-polarised, cell with vacuum): from 6.0 min (28 atoms, 9 k-points) to 45 min (84 atoms, 4 k-points) on 16 vCPUs (Intel Xeon), summing to 93 min.", "Together these used 79 vCPU-hours.", "These runs were for 5 cuts of its faces together."]}}